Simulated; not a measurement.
{"material": "amorphous Hf₂Si₂O₅N₂", "defect": "interstitial Li", "method": "These results are calculated by density functional theory, in the hybrid HSE06 unless a key names another functional. The film is modelled by 6 periodic cells, with no surface, which were chosen from 12 for a low energy, a wide gap and few dangling bonds. First the learned potential PET-MAD-S 1.6 quenched them from the melt at about 70 K/ps, with springs to keep hot anions from pairing. r²SCAN then aged each by keeping whichever of over 100 local disturbances lowered it, and r²SCAN+rVV10 relaxed it to zero stress. Plain r²SCAN then relaxed its atoms once more. Each site is a random hollow of a cell. The film only relaxes about the defect, and isn't melted or annealed with it, so an impurity that was there during growth may be bonded otherwise. The search can move the defect by a bond or more, and to another place at each charge. Our plane-wave PAW DFT code relaxed each charge at fixed volume and spin, first in r²SCAN (500 eV) from distorted starts and from the neighbouring charges' structures, and then in HSE06 (450 eV) from the best of those, at Γ. Spin–orbit coupling and zero-point motion are left out. Charged cells have Kumagai and Oba's correction, and vertical levels that of Gake et al., both in our own code, with the film's dielectric constants from perturbation theory in r²SCAN, at Γ in one to three of its cells.", "known_error": "In our tests, mostly on vacancies, H and main-group guests in oxides and nitrides, a site's thermodynamic level in HSE06 moved by 0.05 eV in VASP at the same structures (root mean square), by 0.2 in a cell four times as large, and by 0.2 with 60% more starts, which moved a mean of six sites by 0.1. Most hardly moved, and a few by 1 eV or more. Those starts moved HSE06's vertical levels by 0.4 eV, and formation energies in both HSE06 and r²SCAN by 0.2, apart from two sites in Si₃N₄. Where we compared them, HSE06's gaps of such cells lay from about 1.5 eV under measured ones (SiO₂ and AlN) to about 1 over (Nb₂O₅), so whether a level near an edge is in a real film's gap isn't settled.", "check_against_measurements": "We found no measured level of an identified defect in an amorphous nitride. In HSE06, eleven vertical levels in amorphous oxides were 0.9 eV from measured absorption, photoemission and detrapping energies (root mean square), which misses our bar of 0.6, though an absorption also has the attraction that these leave out. The error in a change was 1.2 eV, against 2.1 for predicting none. HSE06's thermodynamic levels in two silicate glasses failed against redox potentials in melts: under 80% of pairs were in order, and changes were worse than predicting none. A melt compensates each charge and these cells don't, and the errors follow the defect's charge, by about 1 eV for each unit.", "definitions": "A level is the Fermi level at which two relaxed charges are equal in energy, whatever barrier lies between them. A vertical level keeps the atoms of its first charge, and has no attraction between electron and hole. Each method's edges are its own highest filled and lowest empty levels of the same cell with nothing added. They can be tail states, and they and the film's own traps can lie on the miscoordinated atoms that a fast quench leaves. U is the level at which a charge gains an electron less that at which it loses one. It is given only at sites where every carrier is on or beside the defect, and the spin on the Li changes in both steps with no bond between anions made or broken, so its mean needn't be the difference of the mean levels. A carrier counts as spread if under about half of it lies in a sphere of 15 atoms' volume. So small a cell can't hold a shallow, hydrogen-like state. A state with no unpaired electron is spin-restricted. Each method has its own state of each charge, which is the lowest that it found, except that one with a spread carrier has to be 0.7 eV lower to count, and one with a carrier trapped elsewhere 0.5 eV. Charges that weren't tried can be lower, as the film itself can trap further carriers. A bond is any contact within 0.45 Å of the covalent radii's sum that no third atom bridges at over 80°. Formation energies have the Fermi level at the method's own valence edge, and exchange atoms with bcc Li. They leave out what the glass itself gained, where undoing the defect shows a gain. If the Li held all the change, its formal valence would be the charge. An atom's spin or share is that in its Voronoi cell.", "charges_tried": ["+1", "0"], "site": "4 of 6", "place_angstrom": [2.4, 1.4, 4.68], "the_host_cells_atoms_by_number_of_bonds_in_r2scan": {"Hf": {"5": 7, "6": 10, "7": 2, "9": 1}, "N": {"3": 12, "4": 8}, "O": {"2": 21, "3": 29}, "Si": {"4": 19, "5": 1}}, "structure_before_relaxing_made_from_the_r2scan_host": {"lattice_angstrom": [[10.876, -0.064, -0.208], [-0.064, 11.077, -0.252], [-0.207, -0.256, 11.695]], "positions_angstrom": {"Hf1": [4.78, 10.76, 4.33], "Hf2": [4.6, 4.97, 7.13], "Hf3": [8.33, 6.34, 6.22], "Hf4": [5.16, 3.08, 9.85], "Hf5": [0.09, 10.51, 6.63], "Hf6": [8.18, 7.62, 2.85], "Hf7": [7.34, 10.61, 2.22], "Hf8": [6.65, -0.38, 10.93], "Hf9": [1.3, 1.28, 0.93], "Hf10": [2.22, 3.99, 10.44], "Hf11": [4.92, 8.63, 1.07], "Hf12": [3.78, 6.69, 9.64], "Hf13": [10.32, 2.46, 8.62], "Hf14": [0.69, 7.73, 10.58], "Hf15": [10.52, 0.1, 3.29], "Hf16": [7.01, 2.77, 0.82], "Hf17": [1.5, 6.82, 6.31], "Hf18": [8.03, 11.08, 7.68], "Hf19": [4.77, 5.28, 1.6], "Hf20": [4.99, 7.99, 6.64], "N21": [1.23, 8.74, 6.93], "N22": [5.94, 4.15, 11.49], "N23": [5.22, 6.91, -0.14], "N24": [10.38, 5.94, 6.03], "N25": [1.42, 2.44, 9.31], "N26": [2.34, 0.2, 10.92], "N27": [2.92, 3.88, 3.04], "N28": [2.6, 6.42, 4.58], "N29": [2.5, 8.68, 9.62], "N30": [9.64, 3.83, 10.02], "N31": [3.97, 4.68, 9.17], "N32": [8.99, 10.16, 6.06], "N33": [3.35, 6.75, 7.4], "N34": [7.63, 6.15, 10.36], "N35": [4.21, 8.77, 4.86], "N36": [0.73, 7.76, 0.91], "N37": [2.93, 9.2, 0.6], "N38": [7.1, 5.98, 1.68], "N39": [9.95, 5.52, 0.33], "N40": [0.99, 3.45, 0.55], "O41": [4.41, 1.54, 3.95], "O42": [8.0, 5.79, 4.16], "O43": [3.06, 1.56, 1.74], "O44": [8.05, 7.36, 7.91], "O45": [10.43, 0.84, 11.08], "O46": [8.97, 2.98, 0.71], "O47": [1.92, 6.05, 10.22], "O48": [5.91, 6.26, 6.28], "O49": [10.16, 6.56, 9.58], "O50": [6.83, 10.48, 4.31], "O51": [2.95, 5.06, 0.72], "O52": [0.26, 1.72, 2.59], "O53": [1.83, -0.13, 8.32], "O54": [3.73, 4.13, 5.65], "O55": [3.91, 1.2, 8.81], "O56": [4.19, 7.27, 2.45], "O57": [6.6, 0.81, 1.16], "O58": [8.64, 1.17, 3.49], "O59": [5.48, 5.11, 3.51], "O60": [5.2, 10.19, 2.43], "O61": [0.64, 0.15, 5.17], "O62": [4.99, 0.52, 6.43], "O63": [2.11, 8.69, 3.16], "O64": [3.95, 9.69, 7.68], "O65": [9.67, 3.47, 4.57], "O66": [7.55, 3.47, 2.97], "O67": [4.72, 9.78, 11.01], "O68": [9.97, 7.06, 2.67], "O69": [0.77, 10.41, 1.72], "O70": [10.16, 0.51, 8.09], "O71": [6.14, -0.03, 8.81], "O72": [5.58, 7.3, 8.75], "O73": [7.81, 8.03, 4.84], "O74": [7.32, 2.53, 5.41], "O75": [7.0, 8.71, 1.55], "O76": [5.14, 3.16, 1.84], "O77": [10.6, 3.35, 6.96], "O78": [6.58, 9.43, 6.66], "O79": [10.43, 9.32, 10.37], "O80": [1.26, 4.31, 5.27], "O81": [3.6, 2.69, 10.92], "O82": [8.03, 4.54, 6.93], "O83": [9.02, 9.62, 2.91], "O84": [6.49, 1.7, 10.66], "O85": [7.12, 8.82, 10.09], "O86": [5.87, 3.34, 7.69], "O87": [8.47, -0.17, 9.84], "O88": [0.91, 5.44, 2.44], "O89": [8.6, 10.68, 0.28], "O90": [8.11, 2.01, 7.83], "Si91": [10.18, 3.81, 0.02], "Si92": [-0.07, 6.49, 1.67], "Si93": [9.51, 10.56, 10.77], "Si94": [2.67, 4.69, 4.55], "Si95": [1.86, 4.35, 1.74], "Si96": [8.36, 2.63, 4.15], "Si97": [4.78, 0.11, 7.95], "Si98": [7.03, 5.05, 3.13], "Si99": [7.62, 9.53, 5.4], "Si100": [3.04, 9.82, 10.88], "Si101": [2.33, 9.36, 8.07], "Si102": [9.25, 5.5, 10.38], "Si103": [1.62, 9.0, 1.64], "Si104": [3.32, 7.76, 3.81], "Si105": [7.16, 7.45, 9.27], "Si106": [10.62, 4.28, 5.64], "Si107": [7.31, 3.11, 6.94], "Si108": [6.72, 6.01, -0.08], "Si109": [2.34, 1.04, 9.47], "Si110": [3.94, 2.45, 2.72], "Li111": [2.4, 1.4, 4.68]}}, "gap_in_hse06_ev": 4.31, "gap_in_r2scan_ev": 3.32, "levels": [{"charges": "+1/0", "above_valence_edge_in_hse06_ev": 3.62, "below_conduction_edge_in_hse06_ev": 0.69, "above_valence_edge_in_r2scan_ev": 2.89, "notes_on_hse06": ["Here a carrier lies mainly on the film's atoms beyond the defect's first neighbours at charge 0, in a trap that the film has anyway or that the defect made."]}], "states_in_hse06": [{"charge": "+1", "unpaired_electrons": 0, "lowest_of_the_charges_tried_at_fermi_levels": "below 3.62 eV", "formation_energy_in_r2scan_ev": -3.73, "correction_included_in_hse06_ev": 0.22, "bonds_of_the_added_Li": "O at 1.88, O at 1.96, O at 2.16 Å", "unpaired_electrons_tried_in_either_method": [0], "starts": {"HSE06": 1, "r²SCAN": 7}, "largest_force_ev_per_angstrom": 0.03, "relaxed_positions_of_atoms_that_moved_over_0.15_angstrom": {"O52": [0.38, 1.71, 2.73], "O61": [0.62, 0.37, 5.16], "O80": [1.19, 4.1, 5.06], "Li111": [1.2, 2.27, 4.33]}}, {"charge": "0", "unpaired_electrons": 1, "carriers": "some trapped elsewhere in the film", "lowest_of_the_charges_tried_at_fermi_levels": "above 3.62 eV", "formation_energy_in_r2scan_ev": -0.84, "bonds_of_the_added_Li": "O at 1.88, O at 1.95, O at 2.16 Å", "atoms_with_most_spin": [{"atom": "Hf17", "spin": 0.61, "from_the_added_atom_angstrom": 5.0, "bonds": "N at 2.07, N at 2.13, N at 2.15, N at 2.27 Å"}], "unpaired_electrons_tried_in_either_method": [1], "starts": {"HSE06": 2, "r²SCAN": 14}, "largest_force_ev_per_angstrom": 0.011, "relaxed_positions_of_atoms_that_moved_over_0.15_angstrom": {"N21": [1.15, 8.78, 7.14], "N33": [3.43, 6.88, 7.42], "O45": [10.41, 0.77, 11.25], "O52": [0.41, 1.68, 2.8], "O61": [0.67, 0.3, 5.22], "O80": [1.18, 4.08, 5.03], "Li111": [1.22, 2.23, 4.41]}}]}